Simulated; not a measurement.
{"formula": "Ba3Pd2P2", "space_group": "Immm", "property": "band gap", "method": {"name": "HSE06, without phonons or spin–orbit coupling", "program": "dft", "known_error": "In our tests HSE06 closed several narrow gaps, of up to 0.3 eV, and an optical one of 0.75 eV. A zero can also be false where the real crystal has a lower symmetry."}, "structure": {"cell": {"a": 4.475, "b": 4.631, "c": 18.489}, "sites": [["Ba", "2a", 0, 0, 0], ["Ba", "4j", 0.5, 0, 0.1853], ["Pd", "4i", 0, 0, 0.4221], ["P", "4j", 0.5, 0, 0.3691]], "relaxed_in": "r²SCAN+rVV10", "starting_structure": "a calculated one from the Alexandria database"}, "values": {"band_gap_eV": 0.0}, "ground_state": {"method": "r²SCAN+rVV10", "program": "dft", "energy_above_hull_meV_per_atom": 52, "band_gap_eV": 0.0, "magnetic_order": "none"}, "run_times": {"this_property": ["HSE06 single point with band energies (7 atoms, 72 k-points, bands at 7 k-points): 18 s on 16 vCPUs (AMD EPYC)."]}}